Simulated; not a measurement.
{"formula": "CsKPbCl6", "space_group": "P312", "property": "effective masses", "method": {"name": "r²SCAN+rVV10 without spin–orbit coupling or phonons, as the bare bands' conductivity masses, averaged over each edge's carriers at 300 K", "program": "The DFT code and BoltzTraP2 26.3.1", "known_error": "We have no test on bands as narrow as its holes', whose masses depend strongly on the functional, and whose real carriers often hop as small polarons, while in our tests the electrons' masses of 12 semiconductors were 8% off HSE06's."}, "notes": ["A carrier's mass is the harmonic mean over directions.", "The distance to the next band is the least at one k-point, among the states within 0.1 eV of the edge.", "A density-of-states mass gives the effective density of states at 300 K, and can lie under the conductivity mass where a band isn't parabolic.", "Spin–orbit coupling on its heavy atoms can change the masses markedly.", "The remaining notes are on the crystal's structure and ground state.", "The gap of a halide in r²SCAN+rVV10 is typically 25 to 35% too narrow, by our tests."], "structure": {"cell": {"a": 7.59, "c": 6.743}, "sites": [["Cs", "1a", 0, 0, 0], ["K", "1d", "1/3", "2/3", 0.5], ["Pb", "1f", "2/3", "1/3", 0.5], ["Cl", "6l", 0.4, 0.0542, 0.7192]], "relaxed_in": "r²SCAN+rVV10", "starting_structure": "a calculated one from the Alexandria database"}, "values": {"electron_mass_mₑ": 2.3, "electron_masses_by_direction_mₑ": {"in the ab plane": 2.6, "along c": 1.9}, "electron_density_of_states_mass_mₑ": 1.9, "effective_density_of_conduction_states_at_300_K_per_cm3": 6.3e+19, "conduction_bottom_at": "Γ", "distance_to_the_next_conduction_band_eV": 4.47, "hole_mass_mₑ": 29, "hole_masses_by_direction_mₑ": {"in the ab plane": 46, "along c": 17}, "hole_density_of_states_mass_mₑ": 24, "effective_density_of_valence_states_at_300_K_per_cm3": 3e+21, "valence_top_at": "M", "distance_to_the_next_valence_band_eV": 0.0}, "ground_state": {"method": "r²SCAN+rVV10", "program": "dft", "energy_above_hull_meV_per_atom": 95, "magnetic_order": "none"}, "run_times": {"this_property": ["r²SCAN+rVV10 single point with band energies, 3 runs (9 atoms, 36 k-points): from 9 s (bands at 1 k-point) to 20 s (bands at 24 k-points) on 4 vCPUs (Intel Xeon), summing to 41 s.", "r²SCAN+rVV10 single point with band energies, 3 runs (9 atoms, 36 k-points): from 10 s (bands at 131 k-points) to 24 s (bands at 320 k-points) on 16 vCPUs (Intel Xeon), summing to 56 s.", "BoltzTraP2, band interpolation and Boltzmann transport (9 atoms, 9 bands, 139 irreducible k-points): 4 s on 4 vCPUs (Intel Xeon).", "Together these used 18 vCPU-minutes."]}}